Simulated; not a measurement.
{"formula": "NaVS2", "space_group": "R3m", "property": "surface energy and work function", "of": {"face": "(0 1 -1 5)", "terminations": ["VS2, with Na at 0.39 Å beneath it as cut", "Na, with VS2 at 0.37 Å and Na at 2.44 Å beneath it as cut"]}, "method": {"name": "r²SCAN on a slab", "program": "dft", "known_error": "In our r²SCAN tests on four faces of Fe and Ni, work functions were 0.25 to 1.0 eV too low, and Fe's mean surface energy matched measurement; other magnets' are untested."}, "notes": ["The slab was started in the crystal's magnetic order, and no other was tried at the face.", "The surface stress is rough: in our test on one face of a metal, it went from 0.8 to 1.9 N/m with the mesh and the thickness.", "The moments are sizes, for each element's outermost atoms, however deep those lie. Each is within a sphere whose radius is about 0.4 of its atom's shortest bond, so a change in that bond at the face changes the value by that alone.", "The cut breaks 10.1 Na–S (2.82 to 2.85 Å) and 6.7 V–S (2.50 Å) bonds per nm², for the two new faces together.", "The slab's two sides differ, so its energy and stress are their means, and any pair of numbers is in the order of the terminations.", "The slab is bare and stoichiometric. A learned potential (PET-OMat) chose its cut and starting positions, from which r²SCAN relaxed it, with its middle held. A reconstruction may have been missed, and no other thickness was tried.", "The remaining notes are on the crystal's structure and ground state.", "A real form can lie above another if it is made at high pressure or temperature. DFT can also misrank two forms, as r²SCAN puts rutile above anatase, and hcp Co above bcc.", "r²SCAN can choose the wrong magnetic order, or give one to a crystal that really has none."], "caution": "The crystal's structure or ground state is in some doubt; see the notes after the results.", "structure": {"cell": {"a": 3.543, "c": 20.115}, "sites": [["Na", "3a", 0, 0, 0], ["V", "3a", 0, 0, 0.1681], ["S", "3a", 0, 0, 0.5693], ["S", "3a", 0, 0, 0.7665]], "relaxed_in": "r²SCAN", "starting_structure": "a calculated one from the Materials Project", "slab": {"atoms": 48, "thickness_A": 14.7, "surface_cell": {"a": 3.51, "b": 16.93, "gamma": 90.0}}}, "values": {"mean_surface_energy_J_per_m2": 0.49, "work_function_eV": [4.54, 3.9], "mean_tensile_surface_stress_averaged_over_directions_N_per_m": 1.1, "outer_atoms_move_out_from_slab_middle_A": [{"S": 0.02, "V": -0.28}, {"Na": -0.06}], "moment_within_spheres_of_topmost_atoms_μB": [{"V": 1.48}, {"V": 1.61}], "their_moment_within_spheres_in_the_crystal_μB": [{"V": 1.71}, {"V": 1.71}]}, "ground_state": {"method": "r²SCAN", "program": "dft", "energy_above_hull_meV_per_atom": 20, "magnetic_order": "antiferromagnetic", "kind_of_order_is_decided_in_this_method": false}, "notes_on_the_results": {"notes": ["The remaining notes are on the crystal's structure and ground state.", "The crystal lies 20 meV per atom above another structure of this formula, one from the Materials Project in space group R-3m.", "The magnetic order is undecided, since the lowest states are too close to rank with confidence.", "In its magnetic order, a distortion strains the crystal by up to 1.0% and shifts atoms by up to 0.03 Å, which is averaged out in the structure that is given.", "Calculated moments can open a gap as narrow as this crystal's in one that is really a metal, as r²SCAN's do in TaSe₂, though a real gap may also be wider."]}, "run_times": {"this_property": ["The learned potential PET-OMat, first guess at the structure, which DFT may not use (16 atoms): 10 s on 4 vCPUs (AMD EPYC).", "The learned potential PET-OMat, screening and relaxations of candidate slabs, 4 runs: from 36 s (at most 96 atoms, 1 face) to 2.5 min (at most 96 atoms, 10 faces) on 16 vCPUs (Intel Xeon), summing to 5.9 min.", "r²SCAN relaxation in a fixed cell, 4 runs (spin-polarised, cell with vacuum, 5 steps): from 54 s (16 atoms, 66 k-points) to 4.2 min (48 atoms, 33 k-points) on 16 vCPUs, summing to 8.0 min.", "r²SCAN single point, 7 runs (spin-polarised): from 47 s (16 atoms, 128 k-points, cell with vacuum) to 3.4 min (16 atoms, 896 k-points) on 16 vCPUs, summing to 13 min.", "r²SCAN single point with band energies (32 atoms, 80 k-points, bands at 23 k-points, spin-polarised, cell with vacuum): 2.0 min on 16 vCPUs (AMD EPYC).", "Together these used 7.7 vCPU-hours.", "These runs were for 4 cuts of its faces together."]}}